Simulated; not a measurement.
{"reaction": "SiMe2Cl2 + HF → SiMe2FCl + HCl", "what": "Exchange of Cl in dichlorodimethylsilane with HF, in the gas", "ligands": {"Me": "methyl"}, "about": "Each species is calculated as one uncharged molecule in vacuum, in its lowest form found, whatever its form in a real solid, liquid or vapour. Molecules are chosen to fill series, and some have never been made.", "series": ["Exchange of X in SiMe2X2 with HF, in the gas", "Exchange of Cl in SiMe2Cl2 with a co-reactant, in the gas"], "method": {"program": "The DFT code, in Gaussian basis sets, with all electrons and scalar relativity (X2C).", "structures": "Shapes, conformers and spins were searched with the learned potential OrbMol-v2. The lowest few of each spin were then relaxed in PBE0-D3(BJ), which also gave the harmonic vibrations. That used x2c-TZVPPall on C and H, and the energies' basis on other atoms.", "energies": "Single points on those structures, each with a search for lower electronic states, in x2c-TZVPPall (quadruple zeta from K on) with added diffuse functions, and with no counterpoise correction. Open shells are unrestricted, and so is a singlet where that lowers it. Each species has the spin that is lowest in ωB97M-V, which is the main method. ωB97M(2) is a double hybrid.", "CCSD(T)": "On restricted Hartree–Fock orbitals, in x2c-TZVPPall, plus MP2's change on going to x2c-QZVPPall with added diffuse functions. Hf to Hg instead have cc-pwCVTZ-PP and cc-pwCVQZ-PP, with core potentials. The valence is correlated, with any shells just under it, and the rest is frozen. It isn't extrapolated to a complete basis.", "thermal_terms": "An ideal gas at 1 bar, of rigid rotors with PBE0-D3(BJ)'s unscaled harmonic vibrations. The entropy of modes under about 100 cm⁻¹ is damped by Grimme's formula. Only one conformer counts, so entropies and free energies of floppy molecules are rough. All the methods share these terms, and the spin–orbit shift.", "charges_and_bond_orders": "Intrinsic charges and spin populations come from the DFT code's own form of intrinsic atomic orbitals, and bond orders are Wiberg–Mayer indices in similar orbitals.", "spin_orbit_coupling": "Only degenerate radicals' first-order lowering is counted, from their PBE0 orbitals, or for a free atom from the DFT code's built-in PBE atom."}, "check_against_measurements": "On 30 measured exchange enthalpies (nearly all the mean, per ligand, of replacing all of a centre's halides, methyls or hydrides with HF or water), ωB97M-V is off by a mean of 5 kJ/mol (11%), and passes the marks that were set beforehand. Its changes between like molecules are 19% off, and 58 of the 58 clear ones have the right sign. The other methods' mean errors are PBE0-D3(BJ) 15% on 32, r²SCAN-D4 10% on 32, ωB97M(2) 9.7%, CCSD(T) 7.6%. Cases that the two ωB97M functionals were probably fitted to don't count for those.", "check_of_the_search": "Of 139 random reactions that were searched again, with 2.5 times the effort and other random starts, 0 of 263 species and 2 of 32 saddles came out over 4 kJ/mol lower. The largest fall in a barrier was 41 kJ/mol (13%). The reaction enthalpies moved by a mean of 0.1 kJ/mol (0.04%). That leaves out 1 whose repeat hadn't ended.", "products_less_reactants": {"enthalpy_at_298_K_kJ_per_mol": {"ωB97M-V": -45.7, "PBE0-D3(BJ)": -37.7, "r²SCAN-D4": -47.9, "ωB97M(2)": -45.7, "CCSD(T)": -47.3}, "agreement": "The 5 values agree on its sign. They span 10 kJ/mol, or 22% of ωB97M-V's.", "its_parts_kJ_per_mol": {"ωB97M-V electronic energy": -40.8, "spin–orbit shift": 0.0, "PBE0-D3(BJ) zero-point energy": -4.1, "heating to 298 K": -0.8}, "PBE0-D3(BJ)_entropy_at_298_K_J_per_mol_K": 8, "ωB97M-V_Gibbs_energy_at_1_bar_kJ_per_mol": {"298 K": -48, "500 K": -50, "700 K": -51}, "D3(BJ)_dispersion's_part_of_PBE0's_value_kJ_per_mol": 4.9}, "barrier": {"path": "One step, in the reactant's spin, in which one molecule of the co-reactant binds to the centre, and passes a hydrogen to the leaving ligand's donor atom. No other mechanism was searched, and one may be faster. Any complex of the two reactants isn't calculated here. Where a Lewis acid meets a base such as NH3 or H2O, the barrier from their complex can be higher by 100 kJ/mol or more.", "search": "It's the lowest found in 16 tries with the learned potential OrbMol-v2, refined in PBE0-D3(BJ). Only the potential's own saddle, which lies close by, was followed downhill to both sides.", "check_against_measurements": "This kind of step is unchecked, as the check had no such case. A check on 9 measured activation energies (of β-hydride elimination from alkyls of B, Al and Ga, and of the decay of SiH4, Si2H6 and GeH4) missed its marks, as only 5 gave a saddle in PBE0. With ωB97M-V added for such saddles, 9 of the same cases give one, and ωB97M-V is off by a mean of 10 kJ/mol (6.3%), and most on Si2H6, whose saddle lies under its products. Its changes between like molecules are 83% off, and too few are clear for a verdict.", "from_the_separate_reactants_to_the_saddle_without_tunnelling": {"enthalpy_at_298_K_kJ_per_mol": {"ωB97M-V": 104.6, "PBE0-D3(BJ)": 105.2, "r²SCAN-D4": 98.4, "ωB97M(2)": 113.1, "CCSD(T)": 118.1}, "agreement": "The 5 values agree on its sign. They span 20 kJ/mol, or 19% of ωB97M-V's.", "its_parts_kJ_per_mol": {"ωB97M-V electronic energy": 104.7, "spin–orbit shift": 0.0, "PBE0-D3(BJ) zero-point energy": 5.0, "heating to 298 K": -5.0}, "PBE0-D3(BJ)_entropy_at_298_K_J_per_mol_K": -141, "ωB97M-V_Gibbs_energy_at_1_bar_kJ_per_mol": {"298 K": 147, "500 K": 177, "700 K": 207}, "D3(BJ)_dispersion's_part_of_PBE0's_value_kJ_per_mol": -5.3}, "saddle_in_PBE0-D3(BJ)": {"imaginary_wavenumber_cm⁻¹": 191, "breaking": [{"bond": "F–H", "length_Å": 0.98, "order": 0.56}, {"bond": "Si–Cl", "length_Å": 2.343, "order": 0.52}], "forming": [{"bond": "Cl–H", "length_Å": 1.819, "order": 0.24}, {"bond": "Si–F", "length_Å": 2.107, "order": 0.24}], "moving_hydrogen's_intrinsic_charge_e": 0.44, "centre's_intrinsic_charge_e": 1.28, "atoms_Å": "Si 0.000 0.000 0.000; C 0.864 -0.502 -1.558; H 0.162 -0.943 -2.264; H 1.362 0.364 -1.994; H 1.625 -1.249 -1.323; C -1.532 1.036 0.069; H -1.289 2.066 -0.195; H -1.925 1.030 1.088; H -2.298 0.636 -0.593; Cl 1.414 1.327 0.824; Cl -1.228 -1.994 0.071; F 0.497 -1.054 1.755; H -0.128 -1.765 1.502"}}, "rates": {"method": "Transition-state theory for this one path, with no tunnelling or recrossing, for a free precursor molecule in 100 Pa of the co-reactant. It's capped where the step or its reverse would outrun the collisions of hard spheres 5 Å across. Where the two bind by over about 90 kJ/mol, most of the precursor can be held as their complex, and reacts more slowly than this. It's the forward rate alone, in the high-pressure limit, so a small molecule at a reactor's pressure can be far slower, and a surface far faster. The rates aren't checked against measurements, and an error of 10 kJ/mol changes one 8-fold at 300 °C. The methods share their entropies, whose error can be tenfold too, and isn't in the spread.", "200 °C": {"log10_of_the_rate_per_s": {"ωB97M-V": -9.1, "PBE0-D3(BJ)": -9.1, "r²SCAN-D4": -8.4, "ωB97M(2)": -10.0, "CCSD(T)": -10.5}, "spread_across_methods_in_powers_of_ten": 2.2, "in_ωB97M-V": {"set_by": "the saddle", "ΔH_kJ_per_mol": 104, "log10_of_the_prefactor_of_exp(−ΔH/RT)_per_s": 2.4}}, "300 °C": {"log10_of_the_rate_per_s": {"ωB97M-V": -7.0, "PBE0-D3(BJ)": -7.1, "r²SCAN-D4": -6.4, "ωB97M(2)": -7.8, "CCSD(T)": -8.2}, "spread_across_methods_in_powers_of_ten": 1.8, "in_ωB97M-V": {"set_by": "the saddle", "ΔH_kJ_per_mol": 104, "log10_of_the_prefactor_of_exp(−ΔH/RT)_per_s": 2.4}}, "400 °C": {"log10_of_the_rate_per_s": {"ωB97M-V": -5.6, "PBE0-D3(BJ)": -5.6, "r²SCAN-D4": -5.1, "ωB97M(2)": -6.2, "CCSD(T)": -6.6}, "spread_across_methods_in_powers_of_ten": 1.5, "in_ωB97M-V": {"set_by": "the saddle", "ΔH_kJ_per_mol": 104, "log10_of_the_prefactor_of_exp(−ΔH/RT)_per_s": 2.5}}}, "species": [{"species": "SiMe2Cl2", "name": "dichlorodimethylsilane", "formula": "C2H6Cl2Si", "spin": "singlet", "starts_relaxed": {"by the learned potential": 16, "by DFT, until clearly higher": 1}, "in_PBE0-D3(BJ)": {"bonds_to_the_centre": [{"ligand": "Me", "count": 2, "distances_Å": {"Si–C": 1.849}, "bond_order": 0.89, "relaxed_force_constant_N_per_m": 306, "ligand's_intrinsic_charge_e": -0.26}, {"ligand": "Cl", "count": 2, "distances_Å": {"Si–Cl": 2.059}, "bond_order": 0.88, "relaxed_force_constant_N_per_m": 268, "ligand's_intrinsic_charge_e": -0.34}], "angles_degrees": {"C–Si–C": [115], "C–Si–Cl": [109], "Cl–Si–Cl": [108]}, "centre's_charge_e": {"intrinsic": 1.2, "Bader": 2.88}, "dipole_moment_D": 2.41, "highest_filled_level_eV": -8.64, "orbital_gap_eV": 8.3, "zero_point_energy_kJ_per_mol": 203.6, "entropy_at_298_K_J_per_mol_K": 359, "strongest_harmonic_infrared_bands_[cm⁻¹,km/mol]": [[547, 119], [810, 75], [836, 128], [862, 86], [1280, 63]], "atoms_Å": "Si 0.000 0.000 0.000; C 0.774 -0.042 -1.679; H 0.045 -0.366 -2.423; H 1.137 0.951 -1.952; H 1.616 -0.735 -1.693; C -1.443 1.147 0.153; H -1.139 2.171 -0.071; H -1.846 1.118 1.166; H -2.232 0.855 -0.543; Cl 1.432 0.557 1.372; Cl -0.620 -1.903 0.484"}}, {"species": "HF", "name": "hydrogen fluoride", "formula": "HF", "smiles": "F", "spin": "singlet"}, {"species": "SiMe2FCl", "name": "chlorofluorodimethylsilane", "formula": "C2H6ClFSi", "spin": "singlet", "starts_relaxed": {"by the learned potential": 16, "by DFT, until clearly higher": 1}, "in_PBE0-D3(BJ)": {"bonds_to_the_centre": [{"ligand": "Me", "count": 2, "distances_Å": {"Si–C": 1.846}, "bond_order": 0.87, "relaxed_force_constant_N_per_m": 310, "ligand's_intrinsic_charge_e": -0.28}, {"ligand": "F", "count": 1, "distances_Å": {"Si–F": 1.599}, "bond_order": 0.66, "relaxed_force_constant_N_per_m": 509, "ligand's_intrinsic_charge_e": -0.56}, {"ligand": "Cl", "count": 1, "distances_Å": {"Si–Cl": 2.057}, "bond_order": 0.88, "relaxed_force_constant_N_per_m": 272, "ligand's_intrinsic_charge_e": -0.35}], "angles_degrees": {"C–Si–C": [115], "C–Si–Cl": [109], "C–Si–F": [108], "Cl–Si–F": [106]}, "centre's_charge_e": {"intrinsic": 1.47, "Bader": 3.0}, "dipole_moment_D": 2.44, "highest_filled_level_eV": -8.72, "orbital_gap_eV": 8.39, "zero_point_energy_kJ_per_mol": 206.4, "entropy_at_298_K_J_per_mol_K": 354, "strongest_harmonic_infrared_bands_[cm⁻¹,km/mol]": [[506, 63], [820, 116], [853, 140], [918, 164], [1284, 78]], "atoms_Å": "Si 0.000 0.000 0.000; C 0.575 -1.755 -0.023; H -0.199 -2.418 0.368; H 1.468 -1.872 0.592; H 0.813 -2.065 -1.042; C -1.502 0.347 -1.015; H -1.769 1.403 -0.955; H -2.351 -0.241 -0.662; H -1.320 0.096 -2.063; F 1.191 0.928 -0.526; Cl -0.359 0.564 1.946"}}, {"species": "HCl", "name": "hydrogen chloride", "formula": "HCl", "smiles": "Cl", "spin": "singlet"}], "run_times": ["search over shapes, conformers and spins, with the learned potential OrbMol-v2, 4 runs (2 to 11 atoms): 9 to 68 s each on 4 vCPUs (AMD EPYC).", "PBE0-D3(BJ) relaxations and vibrations, in the DFT code, 4 runs (2 to 11 atoms): 4 to 100 s each on 4 vCPUs (AMD EPYC).", "single points in four functionals, with PBE0's charges and bond orders, in the DFT code, 5 runs (2 to 13 atoms): 8 to 107 s each on 4 vCPUs (AMD EPYC).", "CCSD(T) in a triple-zeta basis, and MP2 in a quadruple-zeta one, in the DFT code, 3 runs (11 to 13 atoms): 21 to 62 s each on 16 vCPUs (AMD EPYC).", "CCSD(T) in a triple-zeta basis, and MP2 in a quadruple-zeta one, in the DFT code, 2 runs (2 atoms): 3 s each on 4 vCPUs (AMD EPYC).", "search for the saddle point, with the learned potential OrbMol-v2 (13 atoms): 126 s on 4 vCPUs (AMD EPYC).", "PBE0-D3(BJ) saddle search and vibrations, in the DFT code (13 atoms): 98 s on 4 vCPUs (AMD EPYC)."]}